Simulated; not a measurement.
{"formula": "Y2AuAl", "space_group": "P4/mmm", "property": "optical response and colour of a metal", "method": {"name": "r²SCAN", "program": "dft", "known_error": "In our tests on 21 metals, its reflectance near 633 nm missed the measured one by 4 percentage points in the median, but by 19 to 28 in copper, TiN and AuAl₂, and in an earlier test by 38 in VN."}, "notes": ["The spectrum is that of independent particles, without local fields or spin–orbit coupling. The free electrons' damping isn't calculated, but taken as 0.1 eV. The transitions between bands are smeared by 0.1 eV, and their lifetimes, which would smooth peaks and dips, are left out.", "A reflectance is a flat surface's at normal incidence, and the colour is that of its mirror reflection in daylight. They and ε are means over polarisations. The film is free-standing and has that mean ε, and the sunlight is AM1.5G. The sphere is far smaller than the wavelength, and a value for a range is a mean over photon energy.", "r²SCAN puts the filled d bands of Au too high, so any transitions from them begin too low, in a true metal by some tenths of an eV.", "The lowest plasmon is taken as the first energy at which ε₁ rises through zero with an ε₂ under 2, or under 5 if that zero is sharp. The strongest peak of energy loss can lie far higher. Over 8 eV ε₁ often grazes zero, so the plasmon can be many eV wide, and another zero could have counted. Its energy hasn't been tested against measurement."], "structure": {"cell": {"a": 5.118, "c": 3.599}, "sites": [["Y", "2e", 0, 0.5, 0.5], ["Au", "1a", 0, 0, 0], ["Al", "1c", 0.5, 0.5, 0]], "relaxed_in": "r²SCAN", "starting_structure": "a calculated one from the Alexandria database"}, "values": {"unscreened_plasma_energy_of_free_electrons_eV": 4.46, "polarisation_of_plasmon_and_onset": "none, as they are those of the mean ε", "lowest_plasmon_eV": 12.37, "interband_onset_eV": null, "reflectance_percent": {"450 nm": 47, "550 nm": 52, "633 nm": 52, "650 nm": 52}, "permittivity_at_633_nm": {"ε1": -0.3, "ε2": 18}, "interband_ε2": {"0.5 eV": 23, "0.75 eV": 15, "1 eV": 19, "1.25 eV": 21, "1.5 eV": 19, "2 eV": 17, "3 eV": 12, "5 eV": 5.2}, "plasmonic_quality_−ε1/ε2_at_633_nm": 0.02, "colour_CIELAB": {"L*": 77, "a*": -1, "b*": 4, "C*": 4}, "sunlight_absorbed_by_an_opaque_piece_percent": 45, "daylight_through_a_10_nm_film_percent": 28, "width_of_hyperbolic_range_eV": 0.0, "absorption_of_a_small_sphere_in_water_um2_per_um3": {"400 to 700 nm": 18, "700 to 1350 nm": 6.8}, "mean_interband_ε2_from_800_to_2500_nm": 19}, "ground_state": {"method": "r²SCAN", "program": "dft", "energy_above_hull_meV_per_atom": 88, "magnetic_order": "none"}, "notes_on_the_results": {"notes": ["The free electrons' plasma energy is 4.46 eV (4.4 across c and 4.5 along c). The mean ε₁ first rises through zero at 1.08 eV, but with an ε₂ of 22 that is too damped to count as a plasmon. The lowest zero that is sharp, or has little loss, is the plasmon at 12.37 eV.", "Up to 8 eV, the mean ε₂ of the transitions between bands has local peaks of 22 at 1.2 eV and 6.9 at 6.1 eV. It is already over 1 at 0.3 eV, the lowest energy that is looked at, so no onset is given. A clear window, in which it stays under 1 just above the plasmon, is looked for only where the plasmon lies under 5 eV.", "Between 0.5 and 5 eV, a small sphere of it in water absorbs with its most prominent peak at 4.64 eV, where its cross-section for each volume is 79 μm² per μm³ and ε is −1.9 + 5.2i for the polarisation that absorbs most. The sphere's plasmon needs ε₁ near −3.5 and a small ε₂.", "From 0.90 eV to 1.41 eV, ε₁ is negative for one polarisation and positive for another, and that is the widest of several such stretches. But to count as hyperbolic it has to be larger in size than ε₂ in both, and no such range is 0.05 eV wide. Within that stretch it comes nearest at 0.98 eV, where ε is −6.4 + 22i across c and 5.3 + 19i along c.", "The remaining notes are on the crystal's structure and ground state.", "Another structure of this formula, one from Alexandria in space group Amm2, lies 57 meV per atom below the crystal."]}, "run_times": {"this_property": ["r²SCAN single point with independent-particle optics (4 atoms, 576 k-points, 288-point k-mesh for the optics, 60 bands, k·p interpolation between the k-points): 17 s on 4 vCPUs (AMD EPYC)."]}}